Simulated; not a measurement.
{"formula": "Y2Zn2Ga3", "space_group": "Cmcm", "property": "optical response and colour of a metal", "method": {"name": "r²SCAN", "program": "dft", "known_error": "In our tests on 21 metals, its reflectance near 633 nm missed the measured one by 4 percentage points in the median, but by 19 to 28 in copper, TiN and AuAl₂, and in an earlier test by 38 in VN."}, "notes": ["The spectrum is that of independent particles, without local fields or spin–orbit coupling. The free electrons' damping isn't calculated, but taken as 0.1 eV. The transitions between bands are smeared by 0.1 eV, and their lifetimes, which would smooth peaks and dips, are left out.", "A reflectance is a flat surface's at normal incidence, and the colour is that of its mirror reflection in daylight. They and ε are means over polarisations. The film is free-standing and has that mean ε, and the sunlight is AM1.5G. The sphere is far smaller than the wavelength, and a value for a range is a mean over photon energy.", "The lowest plasmon is taken as the first energy at which ε₁ rises through zero with an ε₂ under 2, or under 5 if that zero is sharp. The strongest peak of energy loss can lie far higher. Over 8 eV ε₁ often grazes zero, so the plasmon can be many eV wide, and another zero could have counted. Its energy hasn't been tested against measurement."], "values": {"unscreened_plasma_energy_of_free_electrons_eV": 3.15, "least_unscreened_plasma_energy_over_polarisations_eV": 2.36, "polarisation_of_plasmon_and_onset": "along a", "lowest_plasmon_eV": 13.96, "interband_onset_eV": null, "reflectance_percent": {"450 nm": 57, "550 nm": 57, "633 nm": 54, "650 nm": 53}, "permittivity_at_633_nm": {"ε1": 9.1, "ε2": 26}, "interband_ε2": {"0.5 eV": 24, "0.75 eV": 25, "1 eV": 35, "1.25 eV": 31, "1.5 eV": 23, "2 eV": 26, "3 eV": 15, "5 eV": 9.0}, "colour_CIELAB": {"L*": 80, "a*": -2, "b*": -1, "C*": 2}, "sunlight_absorbed_by_an_opaque_piece_percent": 44, "daylight_through_a_10_nm_film_percent": 16, "width_of_hyperbolic_range_eV": 0.0, "absorption_of_a_small_sphere_in_water_um2_per_um3": {"400 to 700 nm": 12, "700 to 1350 nm": 4.6}, "mean_interband_ε2_from_800_to_2500_nm": 28}, "structure": {"cell": {"a": 4.269, "b": 18.465, "c": 6.873}, "sites": [["Y", "4c", 0, 0.0501, 0.25], ["Y", "4c", 0, 0.8425, 0.25], ["Zn", "8f", 0, 0.3151, 0.5635], ["Ga", "4c", 0, 0.2241, 0.25], ["Ga", "8f", 0, 0.44, 0.0718]], "relaxed_in": "r²SCAN", "starting_structure": "a calculated one from the Alexandria database"}, "ground_state": {"method": "r²SCAN", "program": "dft", "energy_above_hull_meV_per_atom": 7, "magnetic_order": "none"}, "notes_on_the_results": {"notes": ["The free electrons' plasma energy is 3.15 eV (4.2 along a, 2.4 along b and 2.5 along c). The plasmon is given for light polarised along a, where the crystal conducts best. That polarisation's ε₁ first rises through zero at 0.81 eV, but with an ε₂ of 20 that is too damped to count as a plasmon. The lowest zero that is sharp, or has little loss, is the plasmon at 13.96 eV.", "Up to 8 eV, the mean ε₂ of the transitions between bands has local peaks of 35 at 1.1 eV and 27 at 2.2 eV. For light polarised along a, the ε₂ of the transitions between bands is already over 1 at 0.3 eV, the lowest energy that is looked at, so no onset is given. A clear window, in which it stays under 1 just above the plasmon, is looked for only where the plasmon lies under 5 eV.", "At 633 nm, depending on the polarisation, it reflects 51% along a, 57% along b and 54% along c, a contrast of 6 points.", "The absorption of a small sphere of it in water has no strong, clear peak between 0.5 and 5 eV, but rises to 60 μm² per μm³ by 5 eV. The sphere's plasmon needs ε₁ near −3.5 and a small ε₂.", "From 2.26 eV to 3.42 eV, ε₁ is negative for one polarisation and positive for another, and that is the widest of several such stretches. But to count as hyperbolic it has to be larger in size than ε₂ in both, and no such range is 0.05 eV wide. Within that stretch it comes nearest at 2.56 eV, where ε is 3.5 + 19i along a, −9.4 + 19i along b and 0.08 + 27i along c."]}, "run_times": {"this_property": ["r²SCAN single point with independent-particle optics (14 atoms, 240 k-points, 120-point k-mesh for the optics, 185 bands, k·p interpolation between the k-points): 2.4 min on 4 vCPUs (AMD EPYC)."]}}